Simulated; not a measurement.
{"formula": "Rb3Mo2Br9", "space_group": "P6_3/mmc", "property": "infrared spectrum", "method": {"name": "r²SCAN+U+rVV10 (U = 2.7 eV on Mo), from the harmonic vibrations at Γ and the Born charges, with those charges from Berry phases, and with the electronic permittivity in HSE06", "program": "dft", "known_error": "In our tests of r²SCAN on 200 measured infrared and Raman lines of 41 crystals, half of the frequencies were within 1.6% and nine in ten within 7%, soft ones worst, but no intensity was compared with a measurement; none of those tests was on a magnet."}, "notes": ["By symmetry, the optical modes are 5A1g + 6E1g + 8E2g, seen in Raman spectra alone; 5A2u + 7E1u, seen in infrared spectra alone; and A1u + 2A2g + 6B1g + 2B1u + B2g + 5B2u + 6E2u, seen in neither.", "Only a few kinds of bond are examined in naming a mode's motion, so it may also stretch others.", "The magnetic order has less symmetry than the atoms, and the modes are averaged over its domains, so any splitting that it causes is left out.", "The lines are at their harmonic, transverse frequencies. Stability away from Γ wasn't calculated. Intensities are areas, averaged over directions and for a mole of the formula as it's written. A relative one has the largest as 100, and is null where symmetry forbids the line. Brackets give the direction of the field that is absorbed. Only the main shares of the kinetic energy are given.", "The remaining notes are on the crystal's structure and ground state.", "r²SCAN+U+rVV10 can choose the wrong magnetic order, or give one to a crystal that really has none."], "caution": "Some of these results are doubtful; see the notes after them.", "structure": {"cell": {"a": 7.42, "c": 18.756}, "sites": [["Rb", "2b", 0, 0, 0.25], ["Rb", "4f", "1/3", "2/3", 0.0668], ["Mo", "4f", "1/3", "2/3", 0.6622], ["Br", "6h", 0.5013, 1.0026, 0.25], ["Br", "12k", 0.1677, 0.3354, 0.5868]], "relaxed_in": "r²SCAN+U+rVV10 (U = 2.7 eV on Mo)", "starting_structure": "a measured one from the Crystallography Open Database"}, "values": {"infrared_active_lines": 12, "strongest_line_cm-1": 248, "its_intensity_km_per_mol": 346, "total_intensity_km_per_mol": 839, "highest_polar_longitudinal_frequency_cm-1": 260, "lines": [{"frequency_cm-1": 12, "symmetry": "E2u", "relative_intensity": null, "raman_active": false, "kinetic_energy": "Br 67%, Rb 26%", "motion": "turns Mo₂Br₉ groups"}, {"frequency_cm-1": 14, "symmetry": "A2g", "relative_intensity": null, "raman_active": false, "kinetic_energy": "Br 100%", "motion": "turns Mo₂Br₉ groups"}, {"frequency_cm-1": 22, "symmetry": "E2g", "relative_intensity": null, "raman_active": true, "kinetic_energy": "Br 66%, Mo 20%", "motion": "shifts Mo₂Br₉ groups"}, {"frequency_cm-1": 24, "symmetry": "E1g", "relative_intensity": null, "raman_active": true, "kinetic_energy": "Br 91%", "motion": "turns Mo₂Br₉ groups"}, {"frequency_cm-1": 28, "symmetry": "B1u", "relative_intensity": null, "raman_active": false, "kinetic_energy": "Br 100%", "motion": "turns Mo₂Br₉ groups"}, {"frequency_cm-1": 35, "symmetry": "B1g", "relative_intensity": null, "raman_active": false, "kinetic_energy": "Br 46%, Rb 42%", "motion": "shifts Mo₂Br₉ groups"}, {"frequency_cm-1": 41, "symmetry": "E1u (⊥ c)", "relative_intensity": 5, "raman_active": false, "kinetic_energy": "Rb 57%, Br 40%"}, {"frequency_cm-1": 43, "symmetry": "B2g", "relative_intensity": null, "raman_active": false, "kinetic_energy": "Br 100%", "motion": "bends Mo₂Br₉ groups"}, {"frequency_cm-1": 45, "symmetry": "E2g", "relative_intensity": null, "raman_active": true, "kinetic_energy": "Br 81%, Rb 19%", "motion": "bends Mo₂Br₉ groups"}, {"frequency_cm-1": 46, "symmetry": "A2u (∥ c)", "relative_intensity": 6, "raman_active": false, "kinetic_energy": "Rb 88%"}, {"frequency_cm-1": 49, "symmetry": "E1g", "relative_intensity": null, "raman_active": true, "kinetic_energy": "Rb 94%"}, {"frequency_cm-1": 50, "symmetry": "B2u", "relative_intensity": null, "raman_active": false, "kinetic_energy": "Rb 54%, Br 40%"}, {"frequency_cm-1": 50, "symmetry": "E2g", "relative_intensity": null, "raman_active": true, "kinetic_energy": "Rb 89%"}, {"frequency_cm-1": 51, "symmetry": "A1u", "relative_intensity": null, "raman_active": false, "kinetic_energy": "Br 100%", "motion": "bends Mo₂Br₉ groups"}, {"frequency_cm-1": 52, "symmetry": "B1g", "relative_intensity": null, "raman_active": false, "kinetic_energy": "Rb 66%, Br 20%"}, {"frequency_cm-1": 53, "symmetry": "E2u", "relative_intensity": null, "raman_active": false, "kinetic_energy": "Rb 73%, Br 22%"}, {"frequency_cm-1": 55, "symmetry": "A1g", "relative_intensity": null, "raman_active": true, "kinetic_energy": "Rb 92%"}, {"frequency_cm-1": 56, "symmetry": "E1u (⊥ c)", "relative_intensity": 35, "raman_active": false, "kinetic_energy": "Rb 78%, Br 18%"}, {"frequency_cm-1": 59, "symmetry": "B1g", "relative_intensity": null, "raman_active": false, "kinetic_energy": "Rb 88%"}, {"frequency_cm-1": 59, "symmetry": "E2g", "relative_intensity": null, "raman_active": true, "kinetic_energy": "Rb 73%, Br 23%"}, {"frequency_cm-1": 60, "symmetry": "A2u (∥ c)", "relative_intensity": 16, "raman_active": false, "kinetic_energy": "Rb 86%"}, {"frequency_cm-1": 63, "symmetry": "E1u (⊥ c)", "relative_intensity": 1, "raman_active": false, "kinetic_energy": "Br 61%, Rb 39%", "motion": "bends Mo₂Br₉ groups"}, {"frequency_cm-1": 74, "symmetry": "A2g", "relative_intensity": null, "raman_active": false, "kinetic_energy": "Br 100%", "motion": "bends Mo₂Br₉ groups"}, {"frequency_cm-1": 75, "symmetry": "B1u", "relative_intensity": null, "raman_active": false, "kinetic_energy": "Br 100%", "motion": "bends Mo₂Br₉ groups"}, {"frequency_cm-1": 80, "symmetry": "E2u", "relative_intensity": null, "raman_active": false, "kinetic_energy": "Br 97%", "motion": "bends Mo₂Br₉ groups"}, {"frequency_cm-1": 81, "symmetry": "A1g", "relative_intensity": null, "raman_active": true, "kinetic_energy": "Br 75%, Mo 17%", "motion": "bends Mo₂Br₉ groups"}, {"frequency_cm-1": 84, "symmetry": "E1g", "relative_intensity": null, "raman_active": true, "kinetic_energy": "Br 88%", "motion": "bends Mo₂Br₉ groups"}, {"frequency_cm-1": 85, "symmetry": "B2u", "relative_intensity": null, "raman_active": false, "kinetic_energy": "Rb 44%, Br 41%", "motion": "bends Mo₂Br₉ groups"}, {"frequency_cm-1": 90, "symmetry": "E1u (⊥ c)", "relative_intensity": 0, "raman_active": false, "kinetic_energy": "Br 96%", "motion": "bends Mo₂Br₉ groups"}, {"frequency_cm-1": 94, "symmetry": "E2g", "relative_intensity": null, "raman_active": true, "kinetic_energy": "Br 95%", "motion": "bends Mo₂Br₉ groups"}, {"frequency_cm-1": 103, "symmetry": "E1g", "relative_intensity": null, "raman_active": true, "kinetic_energy": "Br 85%", "motion": "bends Mo₂Br₉ groups"}, {"frequency_cm-1": 104, "symmetry": "E2g", "relative_intensity": null, "raman_active": true, "kinetic_energy": "Br 90%", "motion": "bends Mo₂Br₉ groups"}, {"frequency_cm-1": 105, "symmetry": "E2u", "relative_intensity": null, "raman_active": false, "kinetic_energy": "Br 83%, Mo 16%", "motion": "bends Mo₂Br₉ groups"}, {"frequency_cm-1": 105, "symmetry": "E1u (⊥ c)", "relative_intensity": 1, "raman_active": false, "kinetic_energy": "Br 90%", "motion": "bends Mo₂Br₉ groups"}, {"frequency_cm-1": 106, "symmetry": "A2u (∥ c)", "relative_intensity": 4, "raman_active": false, "kinetic_energy": "Br 91%", "motion": "bends Mo₂Br₉ groups"}, {"frequency_cm-1": 107, "symmetry": "B1g", "relative_intensity": null, "raman_active": false, "kinetic_energy": "Br 94%", "motion": "bends Mo₂Br₉ groups"}, {"frequency_cm-1": 115, "symmetry": "B2u", "relative_intensity": null, "raman_active": false, "kinetic_energy": "Br 82%, Mo 17%", "motion": "bends Mo₂Br₉ groups"}, {"frequency_cm-1": 116, "symmetry": "A1g", "relative_intensity": null, "raman_active": true, "kinetic_energy": "Br 80%, Mo 20%", "motion": "bends Mo₂Br₉ groups"}, {"frequency_cm-1": 132, "symmetry": "E1g", "relative_intensity": null, "raman_active": true, "kinetic_energy": "Br 90%", "motion": "stretches Mo–Br antisymmetrically"}, {"frequency_cm-1": 132, "symmetry": "E2u", "relative_intensity": null, "raman_active": false, "kinetic_energy": "Br 88%", "motion": "stretches Mo–Br antisymmetrically"}, {"frequency_cm-1": 162, "symmetry": "E2g", "relative_intensity": null, "raman_active": true, "kinetic_energy": "Br 98%", "motion": "stretches Mo–Br"}, {"frequency_cm-1": 163, "symmetry": "E1u (⊥ c)", "relative_intensity": 1, "raman_active": false, "kinetic_energy": "Br 97%", "motion": "stretches Mo–Br"}, {"frequency_cm-1": 166, "symmetry": "A2u (∥ c)", "relative_intensity": 8, "raman_active": false, "kinetic_energy": "Br 85%, Mo 15%", "motion": "stretches Mo–Br"}, {"frequency_cm-1": 170, "symmetry": "B1g", "relative_intensity": null, "raman_active": false, "kinetic_energy": "Br 88%", "motion": "stretches Mo–Br"}, {"frequency_cm-1": 185, "symmetry": "B2u", "relative_intensity": null, "raman_active": false, "kinetic_energy": "Br 97%", "motion": "stretches Mo–Br symmetrically"}, {"frequency_cm-1": 186, "symmetry": "A1g", "relative_intensity": null, "raman_active": true, "kinetic_energy": "Br 96%", "motion": "stretches Mo–Br symmetrically"}, {"frequency_cm-1": 229, "symmetry": "E1g", "relative_intensity": null, "raman_active": true, "kinetic_energy": "Mo 59%, Br 41%", "motion": "stretches Mo–Br antisymmetrically"}, {"frequency_cm-1": 234, "symmetry": "E2u", "relative_intensity": null, "raman_active": false, "kinetic_energy": "Mo 58%, Br 42%", "motion": "stretches Mo–Br antisymmetrically"}, {"frequency_cm-1": 234, "symmetry": "A2u (∥ c)", "relative_intensity": 65, "raman_active": false, "kinetic_energy": "Mo 55%, Br 44%", "motion": "stretches Mo–Br"}, {"frequency_cm-1": 244, "symmetry": "E2g", "relative_intensity": null, "raman_active": true, "kinetic_energy": "Mo 64%, Br 35%", "motion": "stretches Mo–Br"}, {"frequency_cm-1": 248, "symmetry": "E1u (⊥ c)", "relative_intensity": 100, "raman_active": false, "kinetic_energy": "Mo 64%, Br 36%", "motion": "stretches Mo–Br"}, {"frequency_cm-1": 251, "symmetry": "B1g", "relative_intensity": null, "raman_active": false, "kinetic_energy": "Mo 56%, Br 43%", "motion": "stretches Mo–Br"}, {"frequency_cm-1": 254, "symmetry": "B2u", "relative_intensity": null, "raman_active": false, "kinetic_energy": "Mo 60%, Br 40%", "motion": "stretches Mo–Br symmetrically"}, {"frequency_cm-1": 254, "symmetry": "A1g", "relative_intensity": null, "raman_active": true, "kinetic_energy": "Mo 58%, Br 42%", "motion": "stretches Mo–Br symmetrically"}]}, "ground_state": {"method": "r²SCAN+U+rVV10", "program": "dft", "energy_above_hull_meV_per_atom": 0, "magnetic_order": "antiferromagnetic"}, "notes_on_the_results": {"notes": ["Those differ slightly, which adds to the error of any difference between the runs, and can by itself fail a check.", "The field's k-mesh was a little too coarse. So HSE06's response is corrected by half of the change that PBEsol+U shows from that mesh to a converged one, since HSE06's electronic permittivity changed by about that share in our tests. Uncorrected, the mean electronic permittivity is 3.38. In our tests HSE06's electronic permittivity was 5% below the measured one in MnO, and 7 to 25% below PBEsol+U's in four oxides.", "The Born charges, as means over directions and each element's atoms, are 1.29 for Rb, 2.25 for Mo and −0.93 for Br. A line's dipole needn't follow from the mean Born charges, since their principal values run from −1.56 to −0.36 for Br.", "The lowest vibration at Γ, at 12 cm⁻¹, is too near zero to tell whether the crystal would distort.", "The remaining notes are on the crystal's structure and ground state.", "A U works against bonds between atoms of Mo or W, and favours moments in their place. In this crystal, atoms of Mo or W have moments, and their polyhedra share edges or faces. Not all such neighbours really bond. But if these do, their moments, their couplings and the gap may be false, and a form with shorter bonds may be more stable.", "The gap in r²SCAN+U+rVV10 may be too narrow, but a U on Mo or W can also open a gap in a crystal that is really a metal."]}, "run_times": {"this_property": ["r²SCAN+U+rVV10 finite-difference Γ-point phonons with their ground state (56 atoms, 6 k-points, spin-polarised): 12 min on 16 vCPUs (Intel Xeon).", "r²SCAN+U+rVV10 single point with Berry-phase polarisation, 29 runs (56 atoms, 12 k-points, spin-polarised): 46 s to 1.9 min each on 16 vCPUs, summing to 42 min.", "HSE06 single point (56 atoms, 2 k-points, spin-polarised): 81 s on 16 vCPUs (Intel Xeon).", "HSE06 DFPT permittivity and Born charges with their ground state (56 atoms, 2 k-points, spin-polarised): 4.6 h on 32 vCPUs (Intel Xeon).", "PBEsol+U single point, 2 runs (56 atoms, spin-polarised): 19 s (6 k-points) and 26 s (30 k-points) on 16 vCPUs (Intel Xeon).", "PBEsol+U single point with band energies, 2 runs (56 atoms, 30 k-points, spin-polarised): 74 s (bands at 29 k-points) and 82 s (bands at 30 k-points) on 16 vCPUs (Intel Xeon).", "PBEsol+U DFPT permittivity and Born charges with their ground state (56 atoms, 2 k-points, spin-polarised): 8.3 min on 16 vCPUs (Intel Xeon).", "PBEsol+U DFPT permittivity and Born charges with their ground state (56 atoms, 12 k-points, further k-points of its own for the field's response, spin-polarised): 4.2 min on 16 vCPUs (Intel Xeon).", "Together these used 167 vCPU-hours."]}}